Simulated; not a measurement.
{"formula": "K2NaPuCl6", "space_group": "P2_1/c", "property": "band gap", "method": {"name": "HSE06, without phonons or spin–orbit coupling", "program": "dft", "known_error": "We have no test on such magnets, and in our tests on four magnetic dioxides of actinides HSE06 missed the measured gap by 0.3 eV on average."}, "notes": ["Whether the gap is direct is judged in the zone of the magnetic cell, which is twice as large as the crystal's primitive cell and folds its bands.", "Spin–orbit coupling, which is left out, splits a partly filled f shell, and may change this gap markedly.", "The remaining notes are on the crystal's structure and ground state.", "A partly filled 5f shell has several states in r²SCAN, and a calculation can end in one that is up to 0.1 eV per atom above the lowest, with another gap and another ranking of the magnetic orders.", "r²SCAN puts the filled 5f levels of plutonium too high and the empty ones too low, so the real gap may be much wider than r²SCAN's, as it was by 1.5 to 2 eV in our tests of three dioxides.", "r²SCAN+rVV10 can choose the wrong magnetic order, or give one to a crystal that really has none."], "caution": "The crystal's structure or ground state is in some doubt; see the notes after the results.", "structure": {"cell": {"a": 7.123, "b": 7.672, "c": 12.432, "beta": 123.73}, "sites": [["K", "4e", 0.2183, 0.0812, 0.748], ["Na", "2a", 0, 0, 0], ["Pu", "2d", 0.5, 0, 0.5], ["Cl", "4e", 0.1362, 0.1902, 0.4457], ["Cl", "4e", 0.2588, 0.6979, 0.4436], ["Cl", "4e", 0.3633, 0.0342, 0.2503]], "relaxed_in": "r²SCAN+rVV10", "starting_structure": "a calculated one from the Alexandria database"}, "values": {"band_gap_eV": 3.76, "gap_type": "direct", "least_direct_gap_eV": 3.76, "band_gap_with_spin_orbit_eV": null}, "ground_state": {"method": "r²SCAN+rVV10", "program": "dft", "energy_above_hull_meV_per_atom": 35, "band_gap_eV": 1.17, "band_gap_with_spin_orbit_eV": 0.89, "magnetic_order": "antiferromagnetic"}, "notes_on_the_results": {"notes": ["HSE06 with spin–orbit coupling isn't set up here for magnets. The change that the coupling makes in r²SCAN+rVV10 would leave a gap of 3.49 eV, but what it does to this partly filled shell there needn't hold in HSE06.", "The remaining notes are on the crystal's structure and ground state.", "The ground state's moments on plutonium are the spins alone, without the orbital moments that spin–orbit coupling brings. The real moments on plutonium, and their order, may be quite different, or they may vanish.", "The ground state's band edges weren't searched for again with spin–orbit coupling, so its gap with that may be too wide."]}, "run_times": {"this_property": ["HSE06 single point with band energies, 2 runs (40 atoms, 4 k-points, bands at 4 k-points, spin-polarised): 26 to 27 min each on 32 vCPUs (Intel Xeon).", "PBEsol+U single point, 2 runs (40 atoms, 2 k-points, spin-polarised): 46 s to 7.4 min each on 4 vCPUs (Intel Xeon).", "PBEsol+U search for the lowest filling of the orbitals (40 atoms, 2 k-points, spin-polarised, light settings): 12 min on 4 vCPUs (Intel Xeon).", "Together these used 29 vCPU-hours."]}}